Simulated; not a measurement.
{"formula": "MnSb2F8", "space_group": "C2/m", "property": "effective masses", "method": {"name": "r²SCAN+U+rVV10 without spin–orbit coupling or phonons, as the bare bands' conductivity masses, averaged over each edge's carriers at 300 K", "program": "The DFT code and BoltzTraP2 26.3.1"}, "notes": ["The layers lie in the ab plane.", "A carrier's mass is the harmonic mean over directions.", "The distance to the next band is the least at one k-point, among the states within 0.1 eV of the edge.", "The masses are averaged over magnetic domains.", "Spin–orbit coupling on its heavy atoms can change the masses markedly.", "The moments are held in their order, which a real crystal may have lost at 300 K. Another order, even of nearly the same energy, can halve or double a heavy mass.", "These masses can depend strongly on the U, and with the same U two codes differed by a quarter in one of our tests. Real carriers in such a crystal may hop as small polarons, which are left out.", "The remaining notes are on the crystal's structure and ground state.", "In our tests on five chlorides and bromides, the gap in r²SCAN with a U was up to 1.5 eV too narrow. We have tested no fluoride, whose gap may be several eV too narrow.", "r²SCAN+U+rVV10 can choose the wrong magnetic order, or give one to a crystal that really has none."], "caution": "Some of these results are doubtful; see the notes after them.", "values": {"electron_mass_mₑ": 1.1, "electron_masses_by_direction_mₑ": {"normal to the ab plane": 0.56, "along a": 1.8, "along b": 2.0}, "electron_mass_within_layers_mₑ": 1.9, "electron_density_of_states_mass_mₑ": 1.2, "effective_density_of_conduction_states_at_300_K_per_cm3": 3.3e+19, "distance_to_the_next_conduction_band_of_its_spin_eV": 0.06, "hole_mass_mₑ": 9.9, "hole_masses_by_direction_mₑ": {"at 23° from the normal to the ab plane": 6.7, "along b": 7.9, "at 2° from [10−1]": 34}, "hole_mass_within_layers_mₑ": 12, "hole_density_of_states_mass_mₑ": 8.2, "effective_density_of_valence_states_at_300_K_per_cm3": 5.9e+20, "distance_to_the_next_valence_band_of_its_spin_eV": 0.15}, "structure": {"cell": {"a": 9.373, "b": 7.026, "c": 5.111, "beta": 107.07}, "sites": [["Mn", "2a", 0, 0, 0], ["Sb", "4i", 0.3379, 0, 0.6839], ["F", "4i", 0.133, 0, 0.7199], ["F", "4i", 0.3907, 0, 0.0896], ["F", "8j", 0.1479, 0.2032, 0.2343]], "relaxed_in": "r²SCAN+U+rVV10 (U = 1.7 eV on Mn)", "starting_structure": "a calculated one from the Alexandria database"}, "ground_state": {"method": "r²SCAN+U+rVV10", "program": "dft", "energy_above_hull_meV_per_atom": 12, "magnetic_order": "antiferromagnetic"}, "notes_on_the_results": {"notes": ["The magnetic cell is twice as large as the crystal's primitive cell. That folds the bands, so the next band can be the same one, brought from another wavevector."], "on_the_method": {"known_error": "We have no test on magnets or on bands as narrow as its holes', whose masses depend strongly on the functional and the U, and whose real carriers often hop as small polarons."}}, "run_times": {"this_property": ["r²SCAN+U+rVV10 single point with band energies, 5 runs (22 atoms, 120 k-points, spin-polarised): from 31 s (bands at 92 k-points) to 92 s (bands at 320 k-points) on 16 vCPUs (AMD EPYC), summing to 5.5 min.", "BoltzTraP2, band interpolation and Boltzmann transport (22 atoms, 12 bands, 616 irreducible k-points): 14 s on 4 vCPUs (AMD EPYC).", "Together these used 88 vCPU-minutes."]}}